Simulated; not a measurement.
{"formula": "Sr3EuCl8", "space_group": "I4/mmm", "property": "lattice thermal conductivity", "of": {"temperature_K": 600}, "method": {"name": "the phonons' Boltzmann equation with three-phonon, four-phonon and isotope scattering but none by spins, and wave-like tunnelling between branches, on forces from r²SCAN+rVV10", "program": "The DFT code, phono3py 4.13 and FourPhonon 1.3, with our own scripts for the force constants", "known_error": "In our tests near 300 K, some in PBEsol, crystals that were too anharmonic for this method or had imaginary modes came out at 0.3 to 4 times the measured value."}, "notes": ["The crystal is taken as perfectly ordered, and any mixing of its elements on one kind of site, as in a solid solution, would usually lower the conductivity, and greatly if their masses differ widely.", "The forces are those of the ferromagnetic state that was calculated, at 0 K. Heat that the spins carry is left out, and so is their scattering of phonons. That scattering would lower the lattice's part, above all where the spins are disordered. In our test at 300 K, MnF₂, MnO and MnTe, and NiO and Fe₂O₃ with a U, came out at 0.7 to 1.4 times their measured conductivities, but Cr₂O₃ at 3.4 times.", "An element's sites are numbered in the order in which the structure lists them.", "Wavevectors q are in the reciprocal axes of the conventional cell.", "The remaining notes are on the crystal's structure and ground state.", "r²SCAN can make the volume of a compound of divalent Eu 5% too small.", "r²SCAN puts europium's filled 4f states too high, so the real gap may be much wider than r²SCAN's.", "r²SCAN+rVV10 can choose the wrong magnetic order, or give one to a crystal that really has none."], "caution": "Some of these results are doubtful; see the notes after them.", "structure": {"cell": {"a": 6.938, "c": 13.875}, "sites": [["Sr", "2a", 0, 0, 0], ["Sr", "4d", 0, 0.5, 0.25], ["Eu", "2b", 0, 0, 0.5], ["Cl", "16m", 0.2493, 0.2493, 0.3753]], "relaxed_in": "r²SCAN+rVV10", "starting_structure": "a calculated one, made by putting other elements into a structure from the Materials Project or the Crystallography Open Database and relaxing it with the learned potential PET-OMat"}, "values": {"conductivity_W_per_m_K": null}, "ground_state": {"method": "r²SCAN+rVV10", "program": "dft", "energy_above_hull_meV_per_atom": 13, "magnetic_order": "ferromagnetic", "kind_of_order_is_decided_in_this_method": false}, "notes_on_the_results": {"notes": ["The conductivity isn't settled, since in displacements as large as thermal motion's at 600 K the cubic forces are 32.4% of the harmonic ones, and we trust force constants of the lattice at rest only up to 30%. The fitted force constants give no imaginary phonon.", "Its phonons' widths are on average 10.2% of their frequencies, where we trust this perturbation theory only up to 8%. The solution itself came to 1.27 W/(m K), as a mean over directions. That and the figures below may be far off, and count as no values. In our tests, crystals that were too anharmonic mostly came out at 0.4 to 0.9 times their measured conductivities, but CuI at 4 times. The force constants were fitted to the forces in 76 randomly displaced supercells, with Born charges found by perturbation theory with PBEsol+U, on the crystal as relaxed in that, with a U of 8.8 eV on Eu.", "By direction, the solution came to 1.28 W/(m K) in the plane of a and b, and 1.25 along c.", "The heat capacity is 1.47 MJ/(m³ K). In displacements as large as classical thermal motion's, the cubic forces are 32% of the harmonic ones. The strongest bonds set that figure, which says little of a loosely held atom. Over all the modes, most of which carry little heat, the phonons' widths are on average 10.2% of their frequencies. Four-phonon collisions make 18% of the scattering of those that carry the heat.", "Half of the heat is carried by phonons below 49 cm⁻¹, and nine tenths below 160, in a spectrum that reaches 225. Half is carried by free paths of over 5.6 nm, in modes that hold 1.8% of the heat capacity. Half is carried by phonons that are faster than 2.4 km/s, and half by those that live longer than 2.7 ps. These medians follow whichever modes still carry the heat, so more scattering can raise them.", "By frequency, in steps of 20 cm⁻¹ from zero, the shares of the heat are 8, 35, 16, 4, 6, 5, 7, 10 and 7%, with 4% above 180. By branch, counted from the lowest at each wavevector, the first 6 carry 15, 22, 23, 1, 1 and 1%, and the other 30 together 38%.", "These are the 8 modes with the largest shares of the heat on this mesh of 810 wavevectors, each with its number of equivalent wavevectors, its frequency, speed and lifetime, and their joint share: branch 3 at q = (1/9, 0, 0), ×4, 25 cm⁻¹, 4.6 km/s, 21 ps, 5.5%; branch 3 at q = (1/9, 0, 1/5), ×8, 29 cm⁻¹, 4.0 km/s, 9.8 ps, 3.3%; branch 2 at q = (1/9, 0, 1/5), ×8, 20 cm⁻¹, 2.7 km/s, 21 ps, 3.1%; branch 3 at q = (0, 0, 1/5), ×2, 22 cm⁻¹, 4.6 km/s, 23 ps, 2.7%; branch 2 at q = (1/9, 1/9, 1/5), ×8, 22 cm⁻¹, 2.5 km/s, 16 ps, 1.9%; branch 1 at q = (1/9, 1/9, 1/5), ×8, 22 cm⁻¹, 2.6 km/s, 14 ps, 1.7%; branch 3 at q = (1/9, 1/9, 0), ×4, 31 cm⁻¹, 4.0 km/s, 9.0 ps, 1.5%; branch 3 at q = (1/9, 1/9, 1/5), ×8, 35 cm⁻¹, 3.8 km/s, 5.7 ps, 1.5%. The modes nearest Γ also stand for the longer waves that the mesh misses, so their shares, and those of the lowest frequencies, depend on the mesh. The four-phonon rates are sampled at random, so the lifetime and share of a mode that is scattered mostly that way can be far off.", "It would be 18% higher without four-phonon scattering, the same with one isotope of each element, and 1% lower by relaxation times, which treat every collision as resisting the flow. Tunnelling between modes gives 25% of it, or 0.32 W/(m K), which is left out of the shares of the heat above. Our own correction for the longest sound waves, which phono3py's mesh samples poorly, gives 8% of the conductivity. In grains of 100 nm, whose walls scatter every phonon, it is 1.13 W/(m K), or 89% as much. That includes 0.32 W/(m K) of tunnelling, which was calculated again with the walls' scattering added to the modes' widths. Of the heat in those grains, tunnelling aside, half is carried below 54 cm⁻¹ and nine tenths below 164, and the lowest three branches carry 53%. With tunnelling, the conductivity within such a grain is 1.14 W/(m K) along a, 1.14 along b and 1.11 along c. Tunnelling isn't calculated again for the mean values without four-phonon scattering and with one isotope of each element, but is held at 0.32 W/(m K).", "By the fitted force constants, the lowest optical mode at Γ is 73 cm⁻¹, moving the atoms mostly along c, with 59% of its kinetic energy on Eu and 35% on Sr (34% on Sr1); and the lowest mode of the waves that double the cell, at the zone-boundary point q = (0, 0, 1), is 40 cm⁻¹, moving the atoms mostly perpendicular to c, with 49% of its kinetic energy on Eu, 31% on Cl and 20% on Sr (20% on Sr1). A mode can be low because its atoms are heavy, so these shares needn't show which atom is held most loosely.", "At 600 K its phonons are strongly damped. Heat then also shifts their frequencies, which is left out, and can change the value by a third or more.", "A separate calculation of its harmonic spectrum, by frozen waves, found no imaginary mode at its own wavevectors.", "The remaining notes are on the crystal's structure and ground state.", "The magnetic order is undecided, since the lowest states are too close to rank with confidence.", "The gap depends on the order: in r²SCAN+rVV10 and on the same k-points, another state, with opposed spins and no net moment, has a gap that is 0.08 eV wider."]}, "run_times": {"this_property": ["Drawing of randomly displaced supercells: 1 s on 4 vCPUs (AMD EPYC).", "r²SCAN+rVV10 single point, 80 runs (spin-polarised): from 19 s (36 atoms, 6 k-points) to 84 s (60 atoms, 12 k-points) on 16 vCPUs, summing to 52 min.", "PBEsol+U single point, 2 runs (12 atoms, spin-polarised): 11 s (32 k-points) and 16 s (147 k-points) on 4 vCPUs (Intel Xeon).", "PBEsol+U relaxation (12 atoms, 32 k-points, spin-polarised, 4 steps): 13 s on 4 vCPUs (Intel Xeon).", "PBEsol+U single point with band energies, 2 runs (12 atoms, 147 k-points, spin-polarised): 24 s (bands at 6 k-points) and 39 s (bands at 28 k-points) on 4 vCPUs (Intel Xeon).", "PBEsol+U DFPT permittivity and Born charges with their ground state (12 atoms, 32 k-points, further k-points of its own for the field's response, spin-polarised): 36 s on 16 vCPUs (Intel Xeon).", "phono3py and FourPhonon, phonon Boltzmann transport with three-phonon scattering and randomly sampled four-phonon processes, after a fit of force constants to given forces (12 atoms, 810 three-phonon q-points): 3.9 min on 16 vCPUs (Intel Xeon).", "Together these used 15 vCPU-hours."]}}